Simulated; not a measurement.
{"formula": "CaY5N6", "space_group": "C2/m", "property": "electric field gradients and quadrupole couplings", "method": {"name": "r²SCAN", "program": "dft", "known_error": "In our tests on 74 crystals, 83 quadrupole couplings of various elements lay typically 10% from the measured ones, and within 25% four times in five, though small ones can be far off."}, "notes": ["The gradients are for atoms at rest. Vzz is the tensor's principal value of largest size. A coupling is the size of eQVzz/h, for the isotope's tabulated quadrupole moment Q (Stone, IAEA, INDC(NDS)-0833, 2021). A site's number counts its element's sites in the structure's order."], "caution": "Some of these results are doubtful; see the notes after them.", "values": {"sites": {"Ca": {"Vzz_1e21_V_per_m2": 0.26, "asymmetry": 0.63, "isotope": "43Ca", "quadrupole_coupling_size_MHz": 0.259, "highest_NQR_line_MHz": 0.053}, "Y1": {"Vzz_1e21_V_per_m2": -5.1, "asymmetry": 0.57}, "Y2": {"Vzz_1e21_V_per_m2": -1.26, "asymmetry": 0.15}, "Y3": {"Vzz_1e21_V_per_m2": 2.94, "asymmetry": 0.2}, "N1": {"Vzz_1e21_V_per_m2": 0.35, "asymmetry": 0.86, "Vzz_axis": "at 88° to its shortest bond (to Y)", "isotope": "14N", "quadrupole_coupling_size_MHz": 0.171, "highest_NQR_line_MHz": 0.165}, "N2": {"Vzz_1e21_V_per_m2": -0.35, "asymmetry": 0.58, "Vzz_axis": "along its bonds to Ca and Y", "isotope": "14N", "quadrupole_coupling_size_MHz": 0.173, "highest_NQR_line_MHz": 0.155}}}, "structure": {"cell": {"a": 6.012, "b": 10.405, "c": 6.005, "beta": 109.53}, "sites": [["Ca", "2a", 0, 0, 0], ["Y", "2d", 0, 0.5, 0.5], ["Y", "4g", 0, 0.333, 0], ["Y", "4h", 0, 0.1658, 0.5], ["N", "4i", 0.2585, 0, 0.7433], ["N", "8j", 0.243, 0.3278, 0.7457]], "relaxed_in": "r²SCAN", "starting_structure": "a calculated one from the Alexandria database"}, "ground_state": {"method": "r²SCAN", "program": "dft", "energy_above_hull_meV_per_atom": 52, "magnetic_order": "none"}, "notes_on_the_results": {"notes": ["At N1, a coarser mesh of k-points changes the gradient by 7%.", "At N2, a coarser mesh of k-points changes the gradient by 5%.", "By Löwdin's projections, N1's p orbital along the axis of Vzz holds 1.41 electrons, and the two across it 1.42 each on average; N2's p orbital along the axis of Vzz holds 1.43 electrons, and the two across it 1.41 each on average. These counts move charge from anions to cations, so they compare only between sites with like neighbours, and to about 0.03 electron. In our tests an imbalance of under 0.2 electron followed the gradient poorly.", "At Ca, Y1, Y2 and Y3, a coarser mesh of k-points may change the gradient by up to a quarter, or by 0.04 × 10²¹ V/m² where it is small.", "Where the asymmetry is near 1, Vzz's sign and axis say little.", "The remaining notes are on the crystal's structure and ground state.", "The ground state's Fermi level lies about 0.5 eV below a gap of about 1.0 eV, with 1 hole between them for every 12 atoms."]}, "run_times": {"this_property": ["r²SCAN single point with electric field gradients, 2 runs (12 atoms): 9 s (8×8×8 k-mesh) and 10 s (972 k-points) on 16 vCPUs.", "r²SCAN single point (12 atoms, 8×8×8 k-mesh): 22 s on 16 vCPUs (Intel Xeon).", "Together these used 11 vCPU-minutes."]}}